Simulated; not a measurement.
{"formula": "Dy3CoGaSe7", "space_group": "P6_3", "property": "effective masses", "method": {"name": "r²SCAN without spin–orbit coupling or phonons, as the bare bands' conductivity masses, averaged over each edge's carriers at 300 K", "program": "Our DFT code and BoltzTraP2 26.3.1"}, "notes": ["A carrier's mass is the harmonic mean over directions.", "The distance to the next band is the least at one k-point, among the states within 0.1 eV of the edge.", "The masses are averaged over magnetic domains.", "Real 4f levels, which are left out, can lie within the gap, and then take the place of a band edge.", "The moments are held in their order, which a real crystal may have lost at 300 K. Another order, even of nearly the same energy, can halve or double a heavy mass.", "Values are capped at 50 mₑ. A heavier mass is only rough, and the interpolation's noise can make it far too light.", "The remaining notes are on the crystal's structure and ground state.", "Dy is calculated as trivalent, with its 4f electrons held in the core, so their moment and levels are left out. Its PAW file is pslibrary's, regenerated with an added f projector that was set by agreement with VASP.", "r²SCAN can choose the wrong magnetic order, or give one to a crystal that really has none."], "caution": "Some of these results are doubtful; see the notes after them.", "values": {"electron_mass_mₑ": 7.4, "electron_masses_by_direction_mₑ": {"in the ab plane": "over 50", "along c": 2.5}, "electron_density_of_states_mass_mₑ": 8.8, "effective_density_of_conduction_states_at_300_K_per_cm3": 6.5e+20, "distance_to_the_next_conduction_band_of_its_spin_eV": 0.0, "hole_mass_mₑ": 2.2, "hole_masses_by_direction_mₑ": {"in the ab plane": 2.0, "along c": 2.6}, "hole_density_of_states_mass_mₑ": 2.8, "effective_density_of_valence_states_at_300_K_per_cm3": 1.2e+20, "distance_to_the_next_valence_band_of_its_spin_eV": 0.0}, "structure": {"cell": {"a": 10.004, "c": 6.445}, "sites": [["Dy", "6c", 0.1577, 0.3764, 0], ["Co", "2a", 0, 0, 0.331], ["Ga", "2b", "1/3", "2/3", 0.4226], ["Se", "2b", "1/3", "2/3", 0.7919], ["Se", "6c", 0.085, 0.5651, 0.2653], ["Se", "6c", 0.1053, 0.2383, 0.5927]], "relaxed_in": "r²SCAN", "starting_structure": "a calculated one from the Materials Project"}, "ground_state": {"method": "r²SCAN", "program": "our DFT code", "energy_above_hull_meV_per_atom": 42, "magnetic_order_without_4f_moments": "antiferromagnetic"}, "notes_on_the_results": {"notes": ["Electrons: 250 mₑ in the ab plane and 2.51 along c, with a harmonic mean of 7.38. Their density-of-states mass, with all bands and valleys, is 8.80 mₑ. Two bands of one spin meet at the edge, to within 5 meV.", "HSE06 puts a band edge in another valley, so the masses may differ from these.", "The gap of these bands, 0.89 eV, is well under HSE06's, 2.30, but HSE06 can overstate the gaps of such compounds, so either may be the nearer.", "The magnetic cell is twice as large as the crystal's primitive cell. That folds the bands, so the next band can be the same one, brought from another wavevector.", "The remaining notes are on the crystal's structure and ground state.", "In its magnetic order, a distortion shifts atoms by up to 0.06 Å, which is averaged out in the structure that is given.", "Without a U, the gap in r²SCAN of a compound with moments on an open d shell can be several times too narrow."], "on_the_method": {"known_error": "We have no test on magnets or on bands as narrow as its electrons', whose masses depend strongly on the functional, and whose real carriers often hop as small polarons."}}, "run_times": {"this_property": ["Our DFT code, r²SCAN single point with band energies, 10 runs (48 atoms, 48 k-points, spin-polarised): from 2.4 min (bands at 1 k-point) to 15 min (bands at 160 k-points) on 16 vCPUs (AMD EPYC), summing to 1.7 h.", "BoltzTraP2, band interpolation and Boltzmann transport (48 atoms, 20 bands, 440 irreducible k-points): 14 s on 4 vCPUs (AMD EPYC).", "Together these used 27 vCPU-hours."]}}